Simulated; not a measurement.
{"property": "capture of carriers at a defect's level", "host": "α-quartz SiO₂", "formula": "SiO2", "space_group": "P3_221", "defect": "As on a site of Si next to S on a site of O", "symbol": "As_Si–S_O", "level": "(+1/0)", "series": ["Capture at the levels of As_Si–S_O in α-quartz SiO₂", "Capture at the (+1/0) level of As_Si in α-quartz SiO₂, alone and with a neighbouring defect", "Capture at the (+1/0) level of S_O in α-quartz SiO₂, alone and with a neighbouring defect"], "method": "Every value is calculated by DFT, and not measured, in our plane-wave PAW DFT code. Each is under its method's name: the screened hybrid HSE06; DD-r²SCAN, which is r²SCAN with a share of 1/ε∞ = 0.417 of unscreened exact exchange; the middle-range hybrid HISS; or plain r²SCAN, whose gap is too narrow. The cell has 144 sites, on r²SCAN's lattice, with one mean-value k-point and smooth cutoffs centred on 510 eV (HSE06 and HISS) and 540 eV (DD-r²SCAN and r²SCAN). Each charge's start came from a search of many sites, shapes and spins in r²SCAN and HSE06, on an earlier build. HSE06 relaxed those starts. To find two states that a downhill path joins, one charge's structure is then given the other charge and relaxed. Each method relaxed both states at those spins, and followed each along the line through the minima, with closed shells kept unpolarised. Lower electronic states were searched for at both minima's structures, and not at the other points. The points take a looser SCF tolerance than the default, which moved a test's energy by under 0.2 meV. Where the carrier leaves its orbital on the defect, the difference of the two curves is extended as a straight line. Levels have Kumagai and Oba's correction (Phys. Rev. B 89, 195205), and count from that method's own band edges. The ions beyond the cell are added, as a second vibration that a point charge displaces, to the relaxation energies, Huang–Rhys factors, light, barriers and cross-sections. Cross-sections follow Alkauskas, Yan and Van de Walle (Phys. Rev. B 90, 075202), on each method's anharmonic curves. All take HSE06's electron–phonon coupling with the bands within 26 meV of the edge, uncorrected for the cell's charge, and a point charge's Sommerfeld factor at HSE06's harmonic mean mass. That analysis is by our own code. There is no spin–orbit coupling, dispersion term, vibrational entropy or narrowing of the gap by vibrations.", "lab_check": {"result": "This kind missed most of the marks that were set before it was compared with measurements. Only its levels passed. The figures are HSE06's, mostly for Si, Ge and GaN, and no gate oxide or silicon nitride was checked.", "levels": "Passed in HSE06 and DD-r²SCAN, and missed in the other two. 55 of 57 were found, and missed by 0.13 eV on average (10% of the gap), and by up to 0.67. DD-r²SCAN's missed by 0.13, HISS's by 0.18 and r²SCAN's by 0.28. Differences within a host missed by 0.14 eV, which is 90% of their mean size, though those over 0.2 eV had the right sign in 93% of pairs. The only three in oxides (Ga₂O₃ and ZnO) were all about 0.4 eV too shallow (34 to 71% of their depth). HSE06's gaps of GaN and AlN are 8% too narrow, and the other hybrids' 5 to 16% too wide. Oxides' gaps may be further off.", "relaxation_energies": "Missed. 20 were too large by 0.17 eV on average (53% of the measured mean), as an offset and not a factor, and the other hybrids' were larger still. In GaN about 0.07 eV of that comes from how the measured ones are defined. Changes within a host were good to 28%, and those over 0.1 eV had the right sign in 96% of pairs. Ten phonon energies were 37% too low, largely as they leave out the ions beyond the cell.", "light": "Missed. All 16 energies were too low, by 0.45 eV on average (17%; DD-r²SCAN's missed by 12% and HISS's by 11%) and by up to 1.3 in ZnO, though changes over 0.2 eV within a host all had the right sign. Ten widths in GaN were within 11% on average, but their order was unreliable.", "cross_sections": "Missed badly. 30 of 44 got a value. The 16 that release under three times their relaxation energy were off by a median factor of 10, and by up to 10⁵. The other 14 were off by a median factor of about 6,000, and by up to 10¹⁰ or more, nearly all too low, as were all 7 at attractive centres.", "barriers": "Missed. The cross-sections' own had a value for only 11, which missed by 0.02 eV on average, or as much as their size. Of the 16 classical barriers on the curves, 8 were under 0.1 eV, and the rest were 0.12 to 2.3 eV. So a high barrier or a small cross-section here doesn't show that the real capture is slow."}, "known_error": "A random sample, of 69 levels of 25 defects, was repeated in HSE06 in a cell about twice as large, at one k-point. In gaps over 2 eV the levels moved by 0.3% of the gap on average, the relaxation energies by 1.5% of their mean and the barriers by 5% of theirs. In narrower gaps those were 1.3%, 7% and 27%, the last mostly in a few cases. Cross-sections typically moved under twofold, but at worst by over 10⁵ (in Ge). By the later, fuller set of those repeats, about one in nine distances between the minima, and one in seven Huang–Rhys factors, moved by 10% or more. Searching 26 crossings in all coordinates changed their barriers by about 20% of their mean, and lowered 5 by over 0.1 eV. In a small cell, VASP's HSE06 repeated 172 sums of the two relaxation energies to 0.3% of their mean in the wider gaps, and to 0.5% in the narrower. In one more it ended in another electronic state, and was 55% higher. A barrier that rests on an extended curve is rough. Searching 61 defects again, with three times the random moves, found a lower state at 7 of their 183 stable charges (4%).", "definitions": "Q is the mass-weighted distance along the straight line from the higher charge's minimum (x = 0) to the lower's (x = 1). A charge's relaxation energy is its energy at the other's structure above its own minimum. Its phonon energy is from the cell's curvature along Q about that minimum, and its Huang–Rhys factor counts the phonons in its relaxation. A barrier on the curves is the least classical energy at which the two states meet, with the carrier at its band's edge. Tunnelling or a crossing off the line can make a real activation energy far lower, and a repulsive centre's field adds to it. Marcus's is (released − λ)²/4λ, for the mean relaxation energy λ, where the two are within twofold. A capture is inverted if it releases more than the final charge's relaxation energy. Light's energies are vertical ones, between the level and that band's edge. They're given where they lie in the gap and both charges keep the carrier on the defect, and don't show that it glows. A width is at half height, for a Gaussian. It takes one vibration along the line for all those in the cell, and so is narrower than they would give wherever soft and stiff ones both take part. A cross-section is for direct capture by many phonons alone, into one final structure, and is the coefficient over √(3kT/m), with the density-of-states mass. It leaves out capture through excited or hydrogen-like states, other vibrations, Auger capture and light, so a real one can be far larger. The carrier is taken to be in its band, though many oxides trap holes by themselves. A host's atom between the sites, with an empty site beside it, has sometimes just swung aside by about 1 Å, with its bonds whole. A small v is a vacancy.", "notes_with_values_in_HSE06_unless_they_name_another_method": ["Some of these results are doubtful; see the notes after them."], "band_gap_eV": {"HSE06": 7.82, "DD-r²SCAN": 10.58, "HISS": 8.97, "r²SCAN": 6.61}, "level_above_valence_band_eV": {"HSE06": 4.29, "DD-r²SCAN": 6.03, "HISS": 5.08, "r²SCAN": 3.3}, "distance_between_the_minima_u½Å": {"HSE06": 5.5, "DD-r²SCAN": 6.05, "HISS": 5.86, "r²SCAN": 5.4}, "longest_move_of_an_atom_Å": {"HSE06": 0.58, "DD-r²SCAN": 0.57, "HISS": 0.57, "r²SCAN": 0.58}, "part_of_each_relaxation_energy_from_ions_beyond_the_cell_eV": 0.33, "states": [{"charge": 1, "net_spin_μB": 0, "structure_in_HSE06": "One As lies on a 4-fold site of Si, with 3 O at 1.67 to 1.69 Å and 1 S at 2.09 Å. One S lies 0.68 Å from a 2-fold site of O, with 1 As at 2.09 Å, 1 Si at 2.14 Å and 1 O at 2.71 Å. Those two atoms are 2.09 Å apart.", "relaxation_energy_eV": {"HSE06": 2.15, "DD-r²SCAN": 2.42, "HISS": 2.36, "r²SCAN": 2.02}, "phonon_energy_meV": {"HSE06": 25, "DD-r²SCAN": 25, "HISS": 25, "r²SCAN": 24}, "Huang_Rhys_factor": {"HSE06": 77.0, "DD-r²SCAN": 88.0, "HISS": 85.0, "r²SCAN": 72.0}}, {"charge": 0, "net_spin_μB": 1, "structure_in_HSE06": "One As lies on a 4-fold site of Si, with 3 O at 1.74 to 1.79 Å and 1 S at 2.34 Å. One S lies 0.89 Å from a 2-fold site of O, with 1 Si at 2.07 Å and 1 As at 2.34 Å. Those two atoms are 2.34 Å apart.", "relaxation_energy_eV": {"HSE06": 2.28, "DD-r²SCAN": 2.64, "HISS": 2.54, "r²SCAN": 2.19}, "phonon_energy_meV": {"HSE06": 27, "DD-r²SCAN": 26, "HISS": 26, "r²SCAN": 27}, "Huang_Rhys_factor": {"HSE06": 75.0, "DD-r²SCAN": 91.0, "HISS": 86.0, "r²SCAN": 72.0}}], "electron_capture": {"reaction": "As_Si–S_O(+1) + e⁻ → As_Si–S_O(0)", "centre": "attractive", "energy_released_eV": {"HSE06": 3.53, "DD-r²SCAN": 4.55, "HISS": 3.89, "r²SCAN": 3.31}, "barrier_rests_on_an_extended_curve_in": "DD-r²SCAN", "barrier_on_the_curves_eV": {"HSE06": "not found, as the level stops moving", "DD-r²SCAN": "0.4 to 1.3, by where the extension begins", "HISS": "not found, as the level stops moving", "r²SCAN": "not found, as the level stops moving"}, "Marcus's_barrier_eV": {"HSE06": 0.2, "DD-r²SCAN": 0.4, "HISS": 0.21, "r²SCAN": 0.17}, "emitted_light_eV": {"HSE06": 1.25, "DD-r²SCAN": 1.91, "HISS": 1.35, "r²SCAN": 1.12}, "its_width_at_0_K_eV": {"HSE06": 0.59, "DD-r²SCAN": 0.63, "HISS": 0.62, "r²SCAN": 0.58}, "absorbed_light_that_frees_the_carrier_eV": {"HSE06": 5.69, "DD-r²SCAN": 6.97, "HISS": 6.25, "r²SCAN": 5.33}, "no_cross_section": "The curves give none."}, "hole_capture": {"reaction": "As_Si–S_O(0) + h⁺ → As_Si–S_O(+1)", "centre": "neutral", "energy_released_eV": {"HSE06": 4.29, "DD-r²SCAN": 6.03, "HISS": 5.08, "r²SCAN": 3.3}, "barrier_on_the_curves_eV": {"DD-r²SCAN": "over 2.5"}, "Marcus's_barrier_eV": {"HSE06": 0.48, "DD-r²SCAN": 1.21, "HISS": 0.71, "r²SCAN": 0.17}, "emitted_light_eV": {"HSE06": 2.14, "DD-r²SCAN": 3.61, "HISS": 2.72, "r²SCAN": 1.27}, "its_width_at_0_K_eV": {"HSE06": 0.64, "DD-r²SCAN": 0.65, "HISS": 0.65, "r²SCAN": 0.62}, "absorbed_light_that_frees_the_carrier_eV": {"HSE06": 6.57, "DD-r²SCAN": 8.67, "HISS": 7.63, "r²SCAN": 5.49}, "doubts_on_the_cross_section": "With the coupling at As_Si–S_O(0) instead, HSE06 gives 5.7e-24 cm².", "direct_multiphonon_cross_section_at_300_K_cm²": {"HSE06": 8.7e-22, "DD-r²SCAN": "under 1e-24", "HISS": "under 1e-24", "r²SCAN": 1e-17}, "in_HSE06": {"coupling_eV_per_u½Å": 0.0092, "coupling_taken_at": "As_Si–S_O(+1)", "Sommerfeld_factor_at_300_K": 1.0, "coefficient_at_300_K_cm³_per_s": 5e-15, "cross_section_cm²": {"150 K": 1.7e-22, "450 K": 5.1e-21}, "its_activation_energy_near_300_K_eV": 0.09}}, "agreement_between_methods": {"the_level_lies": {"in the gap's upper half": "HSE06, DD-r²SCAN and HISS", "in the gap's lower half": "r²SCAN"}, "the_electron's_capture_is": {"inverted": "HSE06, DD-r²SCAN, HISS and r²SCAN"}, "the_hole's_capture_is": {"inverted": "HSE06, DD-r²SCAN, HISS and r²SCAN"}, "range_of_λ_among_the_hybrids_as_percent_of_its_mean": 13}, "atoms_in_HSE06": {"orbital_that_takes_the_carrier": "By Löwdin's projections at x = 0.4 and one k-point, which can make like atoms differ, it has 38% on As1 (mostly s), 35% on S1 (mostly p) and 12% on O1 (mostly p), and 0% on the half of the atoms that is furthest from the defect.", "bonds_and_near_distances_that_change_most_Å_from_+1_to_0": ["As1–S1 2.095 → 2.342", "O1–As1 1.675 → 1.787", "Si1–S1 2.136 → 2.074", "O3–As1 1.685 → 1.746", "O2–As1 1.684 → 1.742", "Si2–O1 1.676 → 1.628"], "columns": "atom | place at x = 0, in Å from the defect's middle | move to x = 1, in Å | moments at x = 0 and 1, in μB | Bader charges likewise", "nearest_atoms": ["As1 | 0.25 0.77 0.67 | 0.25 -0.08 -0.07 | 0.00 0.28 | 2.58 2.10", "S1 | -0.25 -0.77 -0.67 | -0.12 -0.14 -0.22 | 0.00 0.41 | -0.79 -0.95", "O1 | 1.83 0.98 1.18 | -0.03 0.39 0.43 | 0.00 0.17 | -1.40 -1.42", "O2 | -0.24 2.24 0.02 | 0.03 -0.07 -0.01 | 0.00 0.02 | -1.41 -1.46", "O3 | -0.63 0.43 2.07 | 0.03 -0.14 -0.17 | 0.00 0.01 | -1.42 -1.48", "Si1 | 1.50 -1.82 -1.29 | -0.07 -0.03 -0.02 | 0.00 0.03 | 3.26 3.24", "O4 | 0.63 -3.00 -1.92 | 0.24 -0.22 -0.02 | 0.00 0.01 | -1.67 -1.68", "Si2 | 2.79 0.39 2.42 | 0.02 0.11 0.13 | 0.00 0.01 | 3.35 3.34", "O5 | 2.84 1.52 3.56 | 0.19 -0.10 0.28 | 0.00 0.01 | -1.67 -1.67"]}, "curves_in_HSE06": {"columns": "x | Q in u½Å | the cell's energy in eV above its own minimum, of As_Si–S_O(+1) | of As_Si–S_O(0). Brackets mark a point that the curve leaves out, as one charge's electrons are changing their state there or before it, and a dash one that wasn't obtained.", "points": ["-0.96 | -5.25 | 2.609 | –", "-0.72 | -3.98 | 1.419 | –", "-0.50 | -2.73 | 0.627 | (3.187)", "-0.27 | -1.46 | 0.166 | (2.633)", "0.00 | 0.00 | 0.000 | 1.948", "0.20 | 1.10 | 0.082 | 1.379", "0.40 | 2.20 | 0.312 | 0.839", "0.60 | 3.30 | 0.680 | 0.396", "0.80 | 4.40 | 1.182 | 0.103", "1.00 | 5.50 | 1.821 | 0.000", "1.23 | 6.79 | 2.744 | 0.148", "1.47 | 8.09 | 3.852 | 0.599", "1.72 | 9.47 | 5.196 | 1.391", "1.99 | 10.97 | (6.782) | 2.584"]}, "host_crystal": {"primitive_cell_Å": ["4.9192 0.0000 0.0000", "-2.4596 4.2602 0.0000", "0.0000 0.0000 5.4160"], "supercell_matrix": [[-2, 1, 0], [-2, -3, 0], [2, 1, 2]], "nearest_image_Å": 13, "means_over_directions_in_r²SCAN": {"optical_permittivity": 2.4, "static_permittivity": 4.5, "mean_longitudinal_optical_phonon_meV": 124}, "masses_of_one_band_and_valley_in_HSE06": {"electron": {"density_of_states": 0.49, "harmonic_mean": 0.49}, "hole": {"density_of_states": 4.2, "harmonic_mean": 3.0}}}, "notes_on_the_results": {"notes_with_values_in_HSE06_unless_they_name_another_method": ["In HSE06, HISS and r²SCAN the level stops moving along the line before it reaches the conduction band. An excited state, which an extended curve may follow, or other motions could still take it there, so this doesn't show that electrons are captured slowly.", "In DD-r²SCAN the range of the electron's barrier includes an extension from a point at which two orbitals seem to mix, which tends to be too high.", "In DD-r²SCAN the bound on the hole's barrier holds only on this straight line. Two parabolas with the mean relaxation energy would cross at under half that height, so a bent path may be far lower.", "A level that involves a strongly relaxed state can depend on the cell. "]}, "run_times": ["HSE06 relaxation and search for lower electronic states in our DFT code, 3 runs (144 atoms): 18 to 22 s each on one H100.", "HSE06 in our DFT code: both charges' relaxations, the points of both curves, and the searches for lower electronic states (144 atoms): 124 s on one H100.", "HSE06 relaxation of the perfect supercell, and band edges in the primitive cell, in our DFT code (144 atoms): 15 s on one H200.", "HSE06 electron–phonon couplings with the band edges in our DFT code (144 atoms): 117 s on one H100.", "DD-r²SCAN in our DFT code: both charges' relaxations, the points of both curves, and the searches for lower electronic states (144 atoms): 199 s on one H100.", "DD-r²SCAN relaxation of the perfect supercell, and band edges in the primitive cell, in our DFT code (144 atoms): 14 s on one H200.", "HISS in our DFT code: both charges' relaxations, the points of both curves, and the searches for lower electronic states (144 atoms): 218 s on one H100.", "HISS relaxation of the perfect supercell, and band edges in the primitive cell, in our DFT code (144 atoms): 24 s on one H200.", "r²SCAN in our DFT code: both charges' relaxations, the points of both curves, and the searches for lower electronic states (144 atoms): 512 s on 32 vCPUs (Intel Xeon 6975P-C).", "r²SCAN relaxation of the perfect supercell, and band edges in the primitive cell, in our DFT code (144 atoms): 10 s on 32 vCPUs (AMD EPYC)."]}